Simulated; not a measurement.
{"formula": "CaAgF6", "space_group": "P-1", "property": "magnetic ground state among collinear orders", "method": {"name": "r²SCAN", "program": "dft", "known_error": "On insulators without a U in our tests, it told rightly whether a magnet has a net moment or is an antiferromagnet in 124 of 135, missed measured ordered moments by 0.4 μB on average, and gave an order to 9 of 22 that really have none. Its competing phases and elements may have used any of our builds. Put on one zero, their energies agreed within 0.13 meV per atom in nine of ten, but about one magnetic run in fifty ended in another state."}, "notes": ["The moments are spins alone, and a site's is that within a sphere whose radius is about 0.4 of its atom's shortest bond.", "A label such as F1 counts that element's sites, in the structure's order."], "caution": "Some of these results are doubtful; see the notes after them.", "values": {"magnetic_order": "antiferromagnetic", "kind_of_order_is_decided_in_this_method": true, "net_moment_μB_per_formula_unit": 0.0, "site_moments_μB": {"Ag": [0.35, -0.35], "F1": [0.2, -0.2], "F2": [0.04, -0.04]}, "list_of_orders": [{"order": "the ground state's order (spins opposed in all of the Ag–Ag pairs at 4.28 Å, all at 5.28 Å and all at 5.54 Å)", "energy_meV_per_magnetic_atom": -19.4}, {"order": "spins opposed in none of the Ag–Ag pairs at 4.28 Å, none at 5.28 Å and all at 5.54 Å", "energy_meV_per_magnetic_atom": -19.4}, {"order": "spins opposed in all of the Ag–Ag pairs at 4.28 Å, none at 5.28 Å and none at 5.54 Å", "energy_meV_per_magnetic_atom": -19.3}, {"order": "spins opposed in none of the Ag–Ag pairs at 4.28 Å, all at 5.28 Å and none at 5.54 Å", "energy_meV_per_magnetic_atom": -19.3}, {"order": "parallel spins", "energy_meV_per_magnetic_atom": 0}]}, "structure": {"cell": {"a": 4.275, "b": 5.257, "c": 5.612, "alpha": 73.69, "beta": 66.84, "gamma": 78.31}, "sites": [["Ag", "1a", 0, 0, 0], ["Ca", "1h", 0.5, 0.5, 0.5], ["F", "2i", 0.0388, 0.7074, 0.3412], ["F", "2i", 0.3391, 0.8194, 0.7379], ["F", "2i", 0.3134, 0.2411, 0.9462]], "relaxed_in": "r²SCAN", "starting_structure": "a calculated one from the Alexandria database"}, "ground_state": {"method": "r²SCAN", "program": "dft", "energy_above_hull_meV_per_atom": 37}, "notes_on_the_results": {"notes": ["By their coarse meshes of k-points, the list's energies can be several meV off.", "Spins are opposed in all of the Ag–Ag pairs at 4.28 Å and in all at 5.26 Å. The spins form alternating (110) layers, 3.3 Å apart.", "This is the lowest state found from nine collinear starts. The list's distances and energies, per Ag, are from rougher runs with fewer k-points, on the structure relaxed from parallel spins. With the two compared states relaxed and with the full k-points, this state lies 24 meV per Ag below parallel spins. The list leaves out further states, from −0.6 up.", "Without a U, the gap in r²SCAN of a compound with moments on an open d shell can be several times too narrow."]}}